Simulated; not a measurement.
{"formula": "Bi2Sn3S8", "space_group": "C2/m", "property": "spin–orbit splittings at the band edges", "method": {"name": "r²SCAN with spin–orbit coupling", "program": "dft", "known_error": "In our tests on 11 semiconductors with no atom heavier than tellurium, r²SCAN's split-off energies were typically 5% under the measured ones (in Carrier and Wei, arXiv:cond-mat/0403409), while its gaps are usually too narrow, and its spin splittings have had only one test against measurement (Sakano et al., arXiv:1205.3005)."}, "notes": ["The bands, and so the gap, were made self-consistent with spin–orbit coupling, with no atom moved.", "The crystal has an inversion, which with time reversal keeps every level twofold, so no band's spins are split.", "Coordinates of k are in the reciprocal axes of the conventional cell.", "The remaining notes are on the crystal's structure and ground state.", "Without spin–orbit coupling, the gap in r²SCAN+rVV10 of a compound of Pb, Bi or Po can be far wider than the real one, as it is in PbTe and Bi₂Te₃."], "values": {"r²SCAN_gap_without_the_coupling_eV": 0.14, "r²SCAN_gap_with_the_coupling_eV": 0.12, "valence_top_at": "Γ", "conduction_bottom_at": "near k = (0.58, 0, −0.42)", "valence_spin_splitting_meV": 0, "valence_spin_splitting_coefficient_α_eV_Å": 0, "conduction_spin_splitting_meV": 0, "conduction_spin_splitting_coefficient_α_eV_Å": 0}, "structure": {"cell": {"a": 14.189, "b": 7.396, "c": 6.879, "beta": 109.14}, "sites": [["Bi", "4i", 0.2465, 0, 0.8342], ["Sn", "2a", 0, 0, 0], ["Sn", "4h", 0, 0.2629, 0.5], ["S", "4i", 0.1079, 0, 0.4242], ["S", "4i", 0.3973, 0, 0.593], ["S", "8j", 0.1205, 0.2501, 0.8791]], "relaxed_in": "r²SCAN+rVV10", "starting_structure": "a calculated one from the Alexandria database"}, "ground_state": {"method": "r²SCAN+rVV10", "program": "dft", "energy_above_hull_meV_per_atom": 114, "magnetic_order": "none"}, "notes_on_the_results": {"notes": ["Without the coupling, neither edge is a threefold level that lies clear of the other bands, so no split-off energy is given."]}, "run_times": {"this_property": ["r²SCAN single point, 2 runs (13 atoms): 9 s (30 k-points) and 20 s (120 k-points) on 4 vCPUs (AMD EPYC).", "r²SCAN single point with band energies, 3 runs (13 atoms, 72 k-points): from 10 s (bands at 48 k-points) to 15 s (bands at 117 k-points) on 16 vCPUs (AMD EPYC), summing to 35 s.", "r²SCAN+SOC single point with band energies (13 atoms, 48 k-points, with a search for the band edges over many further k-points): 23 s on 16 vCPUs (AMD EPYC).", "Together these used 17 vCPU-minutes."]}}